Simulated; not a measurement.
{"formula": "C12H14Br2I4N2Pb", "space_group": "P2_1/c", "property": "relaxed structure and formation energy", "method": {"name": "r²SCAN+rVV10", "program": "dft", "known_error": "On molecular and organic crystals with hydrogen in our tests, none with a Hubbard U, it put 14 formation energies 0.1 eV per atom below their measured enthalpies, and made volumes 5% too small, on average. Its competing phases and elements may have used any of our builds. Put on one zero, their energies agreed within 0.13 meV per atom in nine of ten, but about one magnetic run in fifty ended in another state."}, "notes": ["The values with spin–orbit coupling rest on a further run, with no atom moved. All the others leave it out.", "The hull is built from a list of measured and predicted phases of these elements, in the same method. Most of those were relaxed by a learned potential and then loosely by DFT, which in a few left the potential's cell as it was.", "Without spin–orbit coupling, which lowers free atoms of Tl, Pb, Bi and Po, the cohesive energy is too high.", "The formation energy leaves out zero-point energy, which matters with so much hydrogen, and in our tests those of compounds rich in N–H bonds lay 0.06 to 0.19 eV per atom below their measured enthalpies.", "An organic compound can lie far above the hull and still keep, since its bonds change only over high barriers.", "The groups are judged by their atoms' distances, and leave out bonds to metals.", "A label such as H1 counts that element's sites, in the structure's order.", "Our list of phases has no other structure of this formula, so none was compared.", "Without spin–orbit coupling, the gap in r²SCAN+rVV10 of a halide of Tl or Pb is typically about 10% too narrow.", "With spin–orbit coupling a gap in r²SCAN+rVV10 is usually too narrow, so it needn't be nearer the real one than the gap without."], "caution": "Some of these results are doubtful; see the notes after them.", "values": {"formation_energy_eV_per_atom": -0.157, "energy_above_hull_meV_per_atom": 166, "cohesive_energy_eV_per_atom": 4.35, "band_gap_eV": 2.52, "gap_is_direct": true, "least_direct_gap_eV": 2.52, "density_g_per_cm3": 3.17, "volume_Å3_per_atom": 15.87, "magnetic_order": "none", "formation_energy_with_spin_orbit_eV_per_atom": -0.148, "band_gap_with_spin_orbit_eV": 1.81, "least_direct_gap_with_spin_orbit_eV": 1.81, "covalent_groups_of_non_metals_per_formula_unit": {"C6H7BrN": 2}, "dimensions_of_bonding": 2, "is_polar": false, "nearest_neighbours_Å": {"N–H": 1.03, "H–C": 1.08, "C–C": 1.38, "C–Br": 1.9, "H–I": 2.55, "Pb–I": 3.19}, "neighbours": {"N": "3 H (2 at 1.03 and 1 at 1.04 Å) and 1 C at 1.46 Å", "H1, H2 and H3": "1 N at 1.03 to 1.04 Å, facing 1 I at 2.55 to 2.66 Å (N–H···I 155 to 157°)", "H4, H5, H6 and H7": "1 C at 1.08 Å", "Pb": "6 I (4 at 3.19 and 2 at 3.22 Å) [PbI₆ octahedron, angles 85 to 95°]", "C1": "2 C at 1.38 and 1.39 Å and 1 N at 1.46 Å", "C2, C3, C4 and C5": "1 H at 1.08 Å and 2 C at 1.38 to 1.39 Å (C–C–C 119°)", "C6": "2 C at 1.39 Å (122° apart) and 1 Br at 1.90 Å", "I1": "1 H at 2.62 Å (bonded to another atom) and 2 Pb at 3.19 and 3.22 Å (Pb–I–Pb 142°)", "I2": "1 H at 2.55 Å (bonded to another atom) and 1 Pb at 3.19 Å", "Br": "1 C at 1.90 Å"}, "lowest_mixture_of_other_formulas": [{"formula": "NH4Br", "space_group": "P-43m", "share_of_atoms": 0.343, "formation_energy_eV_per_atom": -0.6, "structure_is_from": "the Materials Project"}, {"formula": "C", "share_of_atoms": 0.3}, {"formula": "CH4", "space_group": "I-43m", "share_of_atoms": 0.214, "formation_energy_eV_per_atom": -0.258, "structure_is_from": "the Materials Project"}, {"formula": "PbI2", "space_group": "P6_3mc", "share_of_atoms": 0.086, "formation_energy_eV_per_atom": -0.732, "structure_is_from": "the Materials Project"}, {"formula": "I2", "share_of_atoms": 0.057}], "energy_above_that_mixture_meV_per_atom": 166}, "structure": {"cell": {"a": 15.439, "b": 8.04, "c": 9.081, "beta": 99.83}, "sites": [["N", "4e", 0.1817, 0.0046, 0.4656], ["H", "4e", 0.1324, 0.5625, 0.0023], ["H", "4e", 0.1698, 0.1297, 0.4839], ["H", "4e", 0.1775, 0.5103, 0.8516], ["H", "4e", 0.2361, 0.0347, 0.7585], ["H", "4e", 0.3164, 0.6203, 0.8493], ["H", "4e", 0.386, 0.5174, 0.3957], ["H", "4e", 0.4669, 0.6745, 0.9873], ["Pb", "2a", 0, 0, 0], ["C", "4e", 0.2689, 0.5395, 0.0467], ["C", "4e", 0.2865, 0.5119, 0.1995], ["C", "4e", 0.3317, 0.5997, 0.9689], ["C", "4e", 0.3706, 0.5415, 0.2768], ["C", "4e", 0.4161, 0.6297, 0.046], ["C", "4e", 0.4345, 0.5979, 0.1982], ["I", "4e", 0.0394, 0.6712, 0.1977], ["I", "4e", 0.2052, 0.0758, 0.0805], ["Br", "4e", 0.4477, 0.1231, 0.2011]], "relaxed_in": "r²SCAN+rVV10", "before_relaxation": {"source": "a measured one from the Crystallography Open Database", "space_group": "P2_1/c", "cell": {"a": 15.575, "b": 8.202, "c": 9.092, "beta": 100.08}, "sites": [["N", "4e", 0.1795, 0.0005, 0.4691], ["H", "4e", 0.1404, 0.5622, 0.0023], ["H", "4e", 0.1683, 0.1047, 0.4853], ["H", "4e", 0.1767, 0.5159, 0.8717], ["H", "4e", 0.2427, 0.0293, 0.7503], ["H", "4e", 0.3143, 0.622, 0.8704], ["H", "4e", 0.3831, 0.5173, 0.3777], ["H", "4e", 0.455, 0.6661, 0.9989], ["Pb", "2a", 0, 0, 0], ["C", "4e", 0.267, 0.5407, 0.0483], ["C", "4e", 0.2857, 0.5095, 0.2001], ["C", "4e", 0.3285, 0.5999, 0.9721], ["C", "4e", 0.3693, 0.5371, 0.2756], ["C", "4e", 0.412, 0.6263, 0.0488], ["C", "4e", 0.4314, 0.5933, 0.1997], ["I", "4e", 0.0387, 0.6798, 0.2029], ["I", "4e", 0.2019, 0.0788, 0.0821], ["Br", "4e", 0.4514, 0.1202, 0.2009]]}}, "measured": ["Measured at an unlisted temperature: a = 15.575 Å, b = 8.202 Å, c = 9.092 Å and β = 100.08° (Zeitschrift für Kristallographie - New Crystal Structures 224, 149, 2009; COD 8102397). The relaxed volume is 2.9% smaller. In the measured cell, the relaxed fractional coordinates put every atom but H within 0.09 Å of its measured place, and every H within 0.24 Å. A measured place of H is often rough, above all where it was found with X-rays, which hardly see H and put it too near the atom that it is bonded to."], "notes_on_the_results": {"notes": ["DFT reaches this structure both by itself and after a learned potential has taken the relaxation's first steps. No distortion of lower symmetry was looked for, except any that an order of spins or orbitals brings, so the crystal may be unstable against one.", "Through its 6 I, Pb shares corners with 4 Pb (Pb–I–Pb 142°). That count leaves out N, C and Br.", "The strongest bonds, judged by their lengths, form layers and separate C₆H₇NBr groups, and the shortest contact between those is H–I at 2.55 Å. Between atoms other than H it is C–C at 3.48 Å.", "The formation energy is relative to N₂ molecules, H₂ molecules, fcc Pb, graphite, solid I₂ and solid Br₂.", "No moments survive from a start with parallel spins.", "The band gap is direct, at Γ. The conduction bands are as low at the zone-boundary point k = (0.5, 0, 0), to within 0.01 eV. Here k is in the reciprocal axes of the conventional cell.", "Its band edges weren't searched for again with spin–orbit coupling, so its gap with that may be too wide."]}, "run_times": {"relaxation_and_ground_state": ["The learned potential PET-MAD, first guess at the structure, which DFT may not use (70 atoms): 25 s on 4 vCPUs (AMD EPYC).", "r²SCAN+rVV10 single point, 3 runs (70 atoms): from 8 s (9 k-points) to 23 s (12 k-points, spin-polarised) on 16 vCPUs (AMD EPYC), summing to 53 s.", "r²SCAN+rVV10 relaxation, 4 runs (70 atoms): from 18 s (9 k-points, 4 steps) to 43 s (12 k-points, 11 steps) on 16 vCPUs (AMD EPYC), summing to 1.8 min.", "r²SCAN+rVV10 single point with band energies, 2 runs (70 atoms, 12 k-points): 18 s (bands at 14 k-points) and 43 s (bands at 63 k-points) on 16 vCPUs (AMD EPYC).", "r²SCAN+rVV10+SOC single point with band energies (70 atoms, 9 k-points, bands at 10 k-points): 51 s on 16 vCPUs (AMD EPYC).", "Together these used 75 vCPU-minutes."]}}